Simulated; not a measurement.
{"formula": "Pt2CuIn", "space_group": "P4/mmm", "property": "electric field gradients and quadrupole couplings", "method": {"name": "r²SCAN", "program": "dft", "known_error": "In our tests on 74 crystals, 83 quadrupole couplings of various elements lay typically 10% from the measured ones, and within 25% four times in five, though small ones can be far off."}, "notes": ["The gradients are for atoms at rest. Vzz is the tensor's principal value of largest size. A coupling is the size of eQVzz/h, for the isotope's tabulated quadrupole moment Q (Stone, IAEA, INDC(NDS)-0833, 2021).", "Spin–orbit coupling is left out, which can move the gradients at and beside Pt and In. In our tests it moved some heavy elements' by next to nothing, and Bi's in Bi₂Se₃ by over half.", "The remaining notes are on the crystal's structure and ground state.", "A real form can lie above another if it is made at high pressure or temperature. DFT can also misrank two forms, as r²SCAN puts rutile above anatase, and hcp Co above bcc."], "caution": "Some of these results are doubtful; see the notes after them.", "structure": {"cell": {"a": 4.041, "c": 3.775}, "sites": [["Pt", "2e", 0, 0.5, 0.5], ["Cu", "1a", 0, 0, 0], ["In", "1c", 0.5, 0.5, 0]], "relaxed_in": "r²SCAN", "starting_structure": "a calculated one from the Materials Project"}, "values": {"sites": {"Pt": {"Vzz_1e21_V_per_m2": null}, "Cu": {"Vzz_1e21_V_per_m2": -2.92, "asymmetry": 0.0, "Vzz_axis": "along c", "isotope": "63Cu", "quadrupole_coupling_size_MHz": 15.5, "highest_NQR_line_MHz": 7.77}, "In": {"Vzz_1e21_V_per_m2": -3.58, "asymmetry": 0.0, "isotope": "115In", "quadrupole_coupling_size_MHz": 66.8, "highest_NQR_line_MHz": 11.1}}}, "ground_state": {"method": "r²SCAN", "program": "dft", "energy_above_hull_meV_per_atom": 9, "magnetic_order": "none"}, "notes_on_the_results": {"notes": ["In 10²¹ V/m², Vzz comes out as +16.2 (asymmetry 0.86) at Pt. That isn't given as a value, since it's what is left of large parts that cancel, on which our codes have disagreed.", "By Löwdin's projections, Cu's d orbitals hold 9.75 electrons, and dxy + dx²−y² − (dxz + dyz)/2 − dz² is 0.00, with z along the axis of Vzz. These counts move charge from anions to cations, so they compare only between sites with like neighbours, and to about 0.03 electron. A positive imbalance makes Vzz more positive, but uneven p orbitals, which aren't counted, often outweigh it.", "At In, a coarser mesh of k-points may change the gradient by up to a quarter, or by 0.04 × 10²¹ V/m² where it is small.", "Where the asymmetry is near 1, Vzz's sign and axis say little.", "The remaining notes are on the crystal's structure and ground state.", "The crystal lies 9 meV per atom above another structure of this formula, one from OQMD in space group I4/mmm."]}, "run_times": {"this_property": ["r²SCAN single point with electric field gradients (4 atoms, 15,680 k-points): 17 s on 16 vCPUs (AMD EPYC).", "r²SCAN single point with electric field gradients (4 atoms, 5,880 k-points): 23 s on 4 vCPUs (AMD EPYC).", "r²SCAN single point (4 atoms, 3,528 k-points): 21 s on 4 vCPUs (AMD EPYC).", "Together these used 7.5 vCPU-minutes."]}}